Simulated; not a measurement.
{"formula": "ScIn3F6", "space_group": "I4/m", "property": "electric field gradients and quadrupole couplings", "method": {"name": "r²SCAN", "program": "dft", "known_error": "In our tests on 74 crystals, 83 quadrupole couplings of various elements lay typically 10% from the measured ones, and within 25% four times in five, though small ones can be far off."}, "notes": ["The gradients are for atoms at rest. Vzz is the tensor's principal value of largest size. A coupling is the size of eQVzz/h, for the isotope's tabulated quadrupole moment Q (Stone, IAEA, INDC(NDS)-0833, 2021). A site's number counts its element's sites in the structure's order.", "Spin–orbit coupling is left out, which can move the gradients at and beside In. In our tests it moved some heavy elements' by next to nothing, and Bi's in Bi₂Se₃ by over half.", "The remaining notes are on the crystal's structure and ground state.", "The gap of a halide in r²SCAN is typically 25 to 35% too narrow, by our tests."], "caution": "Some of these results are doubtful; see the notes after them.", "structure": {"cell": {"a": 6.32, "c": 9.239}, "sites": [["Sc", "2a", 0, 0, 0], ["In", "2b", 0, 0, 0.5], ["In", "4d", 0, 0.5, 0.25], ["F", "4e", 0, 0, 0.2183], ["F", "8h", 0.1264, 0.2941, 0]], "relaxed_in": "r²SCAN", "starting_structure": "a calculated one from the Open Quantum Materials Database"}, "values": {"sites": {"Sc": {"Vzz_1e21_V_per_m2": -0.131, "asymmetry": 0.0, "isotope": "45Sc", "quadrupole_coupling_size_MHz": 0.697, "highest_NQR_line_MHz": 0.149}, "In1": {"Vzz_1e21_V_per_m2": -1.39, "asymmetry": 0.0, "Vzz_axis": "along c (towards a neighbouring F)", "isotope": "115In", "quadrupole_coupling_size_MHz": 25.9, "highest_NQR_line_MHz": 4.32}, "In2": {"Vzz_1e21_V_per_m2": -4.2, "asymmetry": 0.0, "Vzz_axis": "along c", "isotope": "115In", "quadrupole_coupling_size_MHz": 78.5, "highest_NQR_line_MHz": 13.1}, "F1": {"Vzz_1e21_V_per_m2": 1.9, "asymmetry": 0.0}, "F2": {"Vzz_1e21_V_per_m2": 1.79, "asymmetry": 0.91}}}, "ground_state": {"method": "r²SCAN", "program": "dft", "energy_above_hull_meV_per_atom": 119, "magnetic_order": "none"}, "notes_on_the_results": {"notes": ["By Löwdin's projections, In1's p orbital along the axis of Vzz holds 0.24 electrons, and the two across it 0.22 each on average; In2's p orbital along the axis of Vzz holds 0.22 electrons, and the two across it 0.17 each on average. These counts move charge from anions to cations, so they compare only between sites with like neighbours, and to about 0.03 electron. In our tests an imbalance of under 0.2 electron followed the gradient poorly.", "Where the asymmetry is near 1, Vzz's sign and axis say little."]}, "run_times": {"this_property": ["r²SCAN single point with electric field gradients (10 atoms, 6×6×6 k-mesh): 9 s on 4 vCPUs (AMD EPYC).", "r²SCAN single point (10 atoms, 6×6×6 k-mesh): 11 s on 4 vCPUs (AMD EPYC).", "Together these used 80 vCPU-seconds."]}}